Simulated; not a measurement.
{"fragment": "Ru(CH2CHCHCH2)(PhEt)", "formula": "RuC12H16", "covered_by": "NH*, 6 in the cell, or 3.8 a nm²", "abbreviations": {"PhEt": "ethylbenzene, C8H10"}, "face": "Ru(0001)", "about": "Part of a network of reactions for the thermal atomic layer deposition of Ru on itself. The slab was cut from the crystal at rev-vdW-DF2's lattice (a = 2.711, c = 4.276 Å), and is 6.4 Å thick, with its lowest 50% of atoms held. In rev-vdW-DF2's tests of this slab with Cl, CO and an adatom, a finer k-mesh than the energies' moved an energy of adsorption by up to 0.01 eV (0.5%), a wider cell (where the site was the same) by 0.01 eV (0.6%), and more held layers by 0.07 eV (3.3%), where the percentages are of those energies' mean size.", "method": "Plane-wave PAW DFT in our DFT code. rev-vdW-DF2 made the structures and vibrations, from starts that learned potentials proposed, and r²SCAN+rVV10, optB88-vdW and RPBE are single points on those structures. optB88-vdW is close kin to rev-vdW-DF2, so their agreement shows little. RPBE has no dispersion, so it binds large fragments too weakly, to the slab and to each other. A star marks what is adsorbed. Energies are electronic, with no zero-point energy unless they say so. PET-MAD ran with D3 dispersion. The slab is Ru100, with its lowest 50 atoms held, in a cell of 1.59 nm² by 27.5 Å, with a dipole correction. Its k-mesh is 2×2 shifted for structures and 3×3 shifted for energies, which are extrapolated from a Gaussian smearing of 0.2 eV. Each energy had a search for lower electronic states. rev-vdW-DF2's also tested for a magnet, and the other methods have spin only where it found one. In a bond or a structure the slab's atoms are marked (s) and the layer's (l), and z is from the slab's highest atom under the layer alone. Atoms count as bonded within 1.22 times the sum of their covalent radii plus 0.1 Å, and hollows of different stacking aren't told apart. Wavenumbers are with the slab held still, so by the reduced mass the stretch of a bond to one of its atoms is too low, by up to about half where that atom is much the lighter. The layer is held still too, so the stretch of a heavy atom's bond to one of its light atoms can be several times too low. The layer's copies are spectators, and whatever the equation names is added to them. Every structure has that same count, which stay whole on the slab but are arranged anew, and its energy is taken against the layer alone, as its own search arranged it, which needn't be the lowest way. What is added can squeeze the spectators into the rest of a small cell, which can cost more than on a wide face at this coverage. Only a metal atom that is added, bare or in a complex, may bond to spectators, and not if one of its ligands is their like. Any other bond to one counts as another species, and so as another step. Whether such a layer would form, or last at a process's temperature, isn't tested here.", "the_layer_alone_in_rev-vdW-DF2": {"copies_by_their_bonds": {"N to 3 Ru": 6}}, "known_errors": ["Against 9 binding energies of H, O and small molecules on Ru, Rh and Ir, derived from measurements, the mean absolute error was 0.33 eV (29% of the mean size) in rev-vdW-DF2, 0.49 (43%) in r²SCAN+rVV10, 0.33 (29%) in optB88-vdW and 0.29 (25%) in RPBE. In rev-vdW-DF2, all of them were too strong. RPBE's error is mostly that of NH₃ and two alkanes, which it binds too weakly or not at all. In rev-vdW-DF2, 7 differences between them of over 0.2 eV (0.61 on average) were 25% off, and 100% had the right sign. So rev-vdW-DF2 missed our pass mark (0.2 eV and 25%, with differences under 50% off and 85% right in sign). Trends between faces are barely tested. No measured case had a halogen, a precursor or a large ligand, or was on Mo or a compound.", "In all 26 whole reactions that were checked against tabulated enthalpies (of metal halides, carbonyls and RuO₄), all four methods put the way from the gaseous precursor to the film too far uphill, by a mean 1.6 to 1.9 eV a molecule (47% to 57% of the mean size). Their spread doesn't show this error, and how it's shared among the steps is unknown.", "That check is of clean faces. Among spectators only two values were checked, water's binding among O on Ru and CO's barrier to burning among O on Rh (with 0.44 of a layer, against the measured 0.5), and the mean absolute error was 0.18 eV (20% of the mean size) in rev-vdW-DF2, 0.33 (37%) in r²SCAN+rVV10, 0.18 (21%) in optB88-vdW and 0.27 (30%) in RPBE. These are too few for a pass.", "A lower arrangement may exist. A fragment that is no step's reactant has seldom had such a start.", "Of 161 random states and tops on covered faces, a search twice as long from another seed found one lower by over 0.1 eV for 29 (18%), by 1.12 eV at most, and only a higher one for 25. It found one for 1 of the 2 that had none.", "In 14 random cases with no spin in the narrower cells, VASP's r²SCAN+rVV10 gave the saddles' heights over their two ends within 0.008 eV of this program's on average (1.0% of their mean size), and 0.04 eV at worst."], "search": "The learned potential PET-MAD relaxed 56 starts, and then 48 changes to the lowest. The starts brought the free molecule down onto the layer or into a hole in it, or took its poses from the clean face, so a lower form may lie behind a barrier. One more had DFT's state on the clean face, held while the spectators settled. Another learned potential relaxed the lowest again. DFT relaxed 6 of the proposed structures.", "reaction": "Ru(CH2CHCHCH2)(PhEt)(g) → Ru(CH2CHCHCH2)(PhEt)*", "its_energy_eV": {"covered": {"rev-vdW-DF2": -2.39, "r²SCAN+rVV10": -2.78, "optB88-vdW": -2.31, "RPBE": 0.5, "range": "3.28 eV, 164% of their mean size (0.47 eV without RPBE)", "signs": "differ, but only by RPBE's"}, "clean": {"rev-vdW-DF2": -3.52, "r²SCAN+rVV10": -4.01, "optB88-vdW": -3.41, "RPBE": -0.74}}, "rise_from_the_clean_face_eV": {"rev-vdW-DF2": 1.14, "r²SCAN+rVV10": 1.23, "optB88-vdW": 1.11, "RPBE": 1.24, "range": "0.13 eV, 11% of their mean size (0.12 eV without RPBE)", "signs": "agree"}, "entrance": "PET-MAD pressed the molecule through the layer onto the slab and lifted it off in several ways, and DFT relaxed only the highest point of the lowest one or two, with the height of its centre held and springs that keep its bonds from stretching far, which can raise it. A point whose layer then moved by over 0.8 Å is passed over, so the easiest way in may be lower. It lay 3.2 Å from the slab, and at -0.51 eV against the free molecule in rev-vdW-DF2. So no clear barrier over the gas was seen, but the potential may hide one further in.", "in_rev-vdW-DF2": {"bonded": "Ru to 3 Ru; C to 1 Ru (×6)", "bonded_on_the_clean_face": "Ru to 3 Ru; C to 1 Ru (×6)", "bonds_to_the_slab_Å": {"Ru1–Ru(s)": [2.54, 2.63, 2.63], "C19–Ru(s)": [2.35], "C20–Ru(s)": [2.21], "C22–Ru(s)": [2.19], "C24–Ru(s)": [2.2], "C26–Ru(s)": [2.33], "C28–Ru(s)": [2.21]}, "own_bonds_Å": {"Ru1–C2": 2.2, "Ru1–C5": 2.18, "C2–C5": 1.43, "Ru1–C7": 2.18, "C5–C7": 1.43, "Ru1–C9": 2.21, "C7–C9": 1.42, "C12–C16": 1.54, "C16–C19": 1.51, "C19–C20": 1.43, "C20–C22": 1.48, "Ru1–H23": 1.91, "C22–H23": 1.16, "C22–C24": 1.48, "C24–C26": 1.42, "C19–C28": 1.46, "C26–C28": 1.46}, "bader_charge_e": -0.51, "bader_charges_e": {"Ru1": 0.35, "C2": -0.12, "C5": -0.1, "C7": -0.11, "C9": -0.13, "C12": 0.03, "C16": 0.04, "C19": -0.08, "C20": -0.12, "C22": -0.14, "C24": -0.11, "C26": -0.1, "C28": -0.11}, "work_function_eV": {"the_layer_alone": 4.18, "with_it": 3.53}, "wavenumbers_cm-1": "39 44 57 80 82 107 121 125 136 142 151 198 211 291 301 332 339 349 362 412 433 453 460 473 507 554 619 621 702 726 735 751 769 782 822 836 847 858 866 882 899 909 918 921 944 993 1022 1030 1032 1032 1102 1130 1156 1159 1192 1222 1227 1271 1305 1339 1347 1355 1359 1373 1385 1418 1428 1440 1446 1451 1456 2296 2699 2936 2939 3002 3010 3013 3015 3017 3018 3025 3048 3054 3064 3095 3101", "to_the_nearest_spectators_Å": ["H10–H(l) 2.36", "H4–H(l) 2.46", "H27–N(l) 2.86"], "structure_Å": "Ru1 0.00 0.00 1.99; C2 -1.58 -1.07 3.08; H3 -1.46 -2.13 2.86; H4 -2.61 -0.70 2.98; C5 -0.73 -0.40 4.01; H6 -1.10 0.43 4.61; C7 0.67 -0.66 3.96; H8 1.35 -0.01 4.53; C9 1.16 -1.59 3.00; H10 0.63 -2.53 2.83; H11 2.23 -1.65 2.83; C12 2.30 5.85 4.12; H13 2.08 4.96 4.73; H14 1.48 6.57 4.27; H15 3.23 6.30 4.50; C16 2.46 5.46 2.64; H17 3.34 4.81 2.52; H18 2.69 6.40 2.07; C19 1.23 4.77 2.08; C20 1.21 3.35 2.04; H21 2.10 2.82 2.41; C22 -0.04 2.56 1.95; H23 -0.04 1.74 2.77; C24 -1.28 3.36 2.03; H25 -2.18 2.86 2.39; C26 -1.25 4.79 2.04; H27 -2.15 5.31 2.37; C28 -0.01 5.55 2.01; H29 -0.02 6.50 2.55; Ru(s) -1.36 -0.79 -0.12; Ru(s) 1.36 -0.83 -0.11; Ru(s) -0.04 1.58 0.00; Ru(s) 1.39 3.90 -0.09; Ru(s) -1.45 3.91 -0.10; Ru(s) -0.03 6.23 -0.09; H(l) -0.15 -4.67 2.19; H(l) -4.12 -2.47 2.19; N(l) -4.03 7.10 1.16"}, "doubts": ["Some of these results are doubtful; see the notes after them."], "notes_on_the_results": {"doubts": ["Ru(CH2CHCHCH2)(PhEt)* is 0.26 eV higher in rev-vdW-DF2 in the lowest pose found with no bond past the usual limit.", "Ru(CH2CHCHCH2)(PhEt)* on the clean face is 0.16 eV higher in rev-vdW-DF2 in the lowest pose found with no bond past the usual limit."]}, "run_times": ["a search for a fragment's layers with the learned potential PET-MAD (162 atoms): 2,599 s on 16 vCPUs (AMD EPYC).", "anneals by molecular dynamics, and relaxations with a learned potential, and not DFT (112 atoms): 93 s on one shared H100.", "relaxations with a learned potential, and not DFT, 2 runs (112 to 141 atoms): 1 to 2 s each on one shared H100.", "rev-vdW-DF2 relaxation of a slab in our DFT code, 10 runs (112 to 141 atoms): 84 to 1,356 s each on 16 vCPUs (AMD EPYC, Intel Xeon).", "rev-vdW-DF2 single point on a slab in our DFT code, with a search for lower electronic states, 4 runs (112 to 141 atoms): 53 to 4,066 s each on 16 vCPUs (AMD EPYC, Intel Xeon).", "a search for a fragment's poses with the learned potential PET-MAD (129 atoms): 1,349 s on 16 vCPUs (AMD EPYC).", "a search for a fragment's poses among spectators with the learned potential PET-MAD (141 atoms): 1,755 s on 16 vCPUs (Intel Xeon).", "a search for spectators' places around a held fragment with the learned potential PET-MAD (141 atoms): 145 s on 16 vCPUs (Intel Xeon).", "r²SCAN+rVV10 single point on a slab in our DFT code, with a search for lower electronic states, 3 runs (112 to 141 atoms): 317 to 577 s each on 16 vCPUs (AMD EPYC).", "optB88-vdW single point on a slab in our DFT code, with a search for lower electronic states, 3 runs (112 to 141 atoms): 142 to 213 s each on 16 vCPUs (AMD EPYC).", "RPBE single point on a slab in our DFT code, with a search for lower electronic states, 3 runs (112 to 141 atoms): 80 to 114 s each on 16 vCPUs (AMD EPYC).", "a run of our DFT code that needed more memory (141 atoms): 420 s on 16 vCPUs (AMD EPYC).", "rev-vdW-DF2 single point on a slab in our DFT code, with a search for lower electronic states (141 atoms): 952 s on 32 vCPUs (Intel Xeon).", "rev-vdW-DF2 force constants of an adsorbate by finite differences in our DFT code, 5 runs (141 atoms): 1,764 to 3,866 s each on 16 vCPUs (AMD EPYC, Intel Xeon).", "rev-vdW-DF2 relaxation with a molecule's height held in our DFT code, with the learned potential PET-MAD choosing the steps, 2 runs (141 atoms): 469 to 1,001 s each on 16 vCPUs (AMD EPYC)."]}